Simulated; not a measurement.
{"formula": "YCuS2", "space_group": "Pnma", "property": "point defect", "of": {"defect": "interstitial Cu"}, "method": {"name": "r²SCAN supercell at one k-point, searched from several starting structures in PBEsol, corrected for its size, and set against HSE06's band edges", "program": "VASP 6.6.1, with our DFT code for the band edges and the permittivity, and pydefect 0.10.1 for the correction", "known_error": "This sort of defect wasn't checked systematically, but donors' levels deeper than 0.1 eV were 0.4 eV from measured ones on average, and anion vacancies' 0.6 eV; formation energies were 0.5 eV off for Schottky and Frenkel pairs, nearly all in halides, and a like calculation of neutral oxygen vacancies was 0.8 eV off."}, "notes": ["Charges from +3 to −1 were calculated, in a supercell of 64 atoms whose images lie 10.1 Å apart. There, at one mean-value k-point, away from Γ, VASP relaxed eleven defect structures with PBEsol, and then, with r²SCAN, the best at each charge that the defect held. A relaxation stops, often at its first step in the second functional, once it is predicted to gain under 4 meV more in the first or 8 meV in the second, and that gain is counted. One that runs out of steps may have up to 50 meV left. The size correction (after Kumagai and Oba) uses a static permittivity of 13.3 to 16.0 by axis.", "Where Cu has a partly filled d or f shell, its levels are less sure, since r²SCAN misplaces such a shell.", "The remaining notes are on the crystal's structure and ground state.", "r²SCAN puts Cu's and Ag's filled d levels too high, so such a compound's gap is typically 0.6 to 1.1 eV too narrow, and can close."], "caution": "Some of these results are doubtful; see the notes after them.", "values": {"host_band_gap_eV": 2.67, "stable_charges": [1, 0, -1], "transition_levels": [{"charges": "+1/0", "above_valence_band_eV": 2.61, "below_conduction_band_eV": 0.06, "kind": "shallow donor"}, {"charges": "0/-1", "above_valence_band_eV": 2.66, "below_conduction_band_eV": 0.01}], "formation_energy_with_fermi_level_at_valence_band_top_eV": {"+1": -0.71, "0": 1.9, "-1": 4.56}, "formation_energy_with_fermi_level_in_mid_gap_eV": 0.62, "growth_for_these_energies": {"favours_the_defect": "most", "chemical_potentials_from_elements_at_0_K_eV": {"Cu": 0.0}, "in_equilibrium_with": ["elemental Cu"]}, "opposite_growth": {"chemical_potentials_from_elements_at_0_K_eV": {"Cu": -0.22}, "in_equilibrium_with": ["solid Y₂S₃ (structure by analogy)", "solid CuS from the Materials Project"], "adds_to_formation_energy_eV": 0.22}}, "structure": {"cell": {"a": 13.454, "b": 3.946, "c": 6.245}, "sites": [["Y", "4c", 0.1345, 0.25, 0.0023], ["Cu", "4c", 0.4565, 0.25, 0.1218], ["S", "4c", 0.2979, 0.25, 0.2562], ["S", "4c", 0.4612, 0.25, 0.7461]], "relaxed_in": "r²SCAN", "starting_structure": "a measured one from the Crystallography Open Database"}, "ground_state": {"method": "r²SCAN", "program": "our DFT code", "energy_above_hull_meV_per_atom": 0, "magnetic_order": "none"}, "notes_on_the_results": {"notes": ["Aligned by the mean electrostatic potential, HSE06's valence-band top lies 0.65 eV below r²SCAN's, and its conduction-band bottom 0.10 eV above r²SCAN's, whose gap is 1.92 eV with the supercell's settings. Unless it is said below, a deep level stays put while those edges move, so its depth changes by that edge's shift.", "The level (+1/0) is shallow: no deeper state of its electron was found by a search that began in PBEsol, and a hydrogen-like model with a calculated band mass of 0.84 free-electron masses binds it by roughly 0.056 eV.", "At a charge of +1, it has 3 S at 2.26 Å. At a charge of −1, it has 3 S at 2.30 to 2.50 Å and 3 Cu at 2.60 Å.", "With the Fermi level less than 0.71 eV above the valence-band top its energy is below zero, so it would form until it had pushed the Fermi level back.", "The level (0/−1) lies so near the conduction-band bottom that the charge −1 may not be stable. Only its likeliest places were calculated, so a lower one may have been missed. Only the nearest neighbours are listed, so longer bonds may be left out. HSE06 often makes so wide a gap too narrow, by a few tenths of an eV or, in the widest, by over 2 eV, so levels may lie further from one edge or both than is given, and one just inside the true gap may be missed. The edges' error also passes into the formation energies of charged states, and of those with a shallow or localised carrier.", "Another form of this crystal is 1 meV per atom lower, so this one may be unstable to a distortion that this supercell can't hold."]}, "run_times": {"this_property": ["Our DFT code, r²SCAN single point (16 atoms, 30 k-points): 10 s on 4 vCPUs (AMD EPYC).", "Our DFT code, HSE06 single point with band energies (16 atoms, 30 k-points, bands at 4 k-points): 1.8 min on 16 vCPUs (AMD EPYC).", "Our DFT code, r²SCAN single point with band energies (16 atoms, 64 k-points, bands at 4 k-points): 16 s on 4 vCPUs (AMD EPYC).", "Our DFT code, r²SCAN DFPT Γ-point phonons, permittivity and Born charges with their ground state (16 atoms, 48 k-points, further k-points of its own for the field's response): 88 s on 16 vCPUs (AMD EPYC).", "pydefect, finite-size charge corrections, 13 runs: 2 to 3 s each on 4 vCPUs, summing to 34 s.", "Its runs, timed or not, include those on the perfect crystal, and any on an element, but not those behind its hull of competing phases."]}}